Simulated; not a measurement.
{"formula": "TmRh2Si2", "space_group": "I4/mmm", "property": "relaxed structure and formation energy", "method": {"name": "r²SCAN", "program": "our DFT code", "known_error": "On compounds of trivalent lanthanides with 4f in the core in our tests, it missed measured volumes by 1.5% and five formation enthalpies by 0.1 eV per atom on average. Its competing phases and elements may have used one too. Put on one zero, their energies agreed within 0.13 meV per atom in nine of ten, but about one magnetic run in fifty ended in another state."}, "notes": ["A learned potential took the relaxation's first steps, and DFT finished it. No distortion of lower symmetry was looked for, except any that an order of spins or orbitals brings, so the crystal may be unstable against one.", "The hull is built from a list of measured and predicted phases of these elements, in the same method. Most of those were relaxed by a learned potential and then loosely by DFT, which in a few left the potential's cell as it was.", "The states at the Fermi level are averaged over about 0.1 eV.", "Our list of phases has no other structure of this formula, so none was compared.", "Tm is calculated as trivalent, with its 4f electrons held in the core, so their moment and levels are left out. Its PAW file is pslibrary's, regenerated with an added f projector that was set by agreement with VASP."], "structure": {"cell": {"a": 4.016, "c": 9.872}, "sites": [["Tm", "2a", 0, 0, 0], ["Rh", "4d", 0, 0.5, 0.25], ["Si", "4e", 0, 0, 0.3788]], "relaxed_in": "r²SCAN", "before_relaxation": {"source": "a calculated one from the Materials Project", "space_group": "I4/mmm", "cell": {"a": 4.018, "c": 9.879}, "sites": [["Tm", "2a", 0, 0, 0], ["Rh", "4d", 0, 0.5, 0.25], ["Si", "4e", 0, 0, 0.379]]}}, "values": {"formation_energy_eV_per_atom": -1.185, "energy_above_hull_meV_per_atom": 0, "band_gap_eV": 0.0, "states_at_fermi_level_per_eV_per_atom": 0.42, "unenhanced_sommerfeld_coefficient_mJ_per_K2_per_mol_of_atoms": 0.99, "density_g_per_cm3": 8.99, "volume_Å3_per_atom": 15.92, "magnetic_order_without_4f_moments": "none", "dimensions_of_bonding": 3, "is_polar": false, "nearest_neighbours_Å": {"Rh–Si": 2.38, "Tm–Si": 3.08}, "neighbours": {"Tm": "8 Si at 3.08 Å and 8 Rh at 3.18 Å", "Rh": "4 Si at 2.38 Å, 4 Rh at 2.84 Å and 4 Tm at 3.18 Å", "Si": "4 Rh at 2.38 Å, 1 Si at 2.39 Å and 4 Tm at 3.08 Å"}, "lowest_mixture_of_other_formulas": [{"formula": "TmRh3Si2", "space_group": "Imma", "share_of_atoms": 0.436, "formation_energy_eV_per_atom": -1.129, "structure_is_by_analogy": true}, {"formula": "Tm2Rh3Si5", "space_group": "C2/c", "share_of_atoms": 0.364, "formation_energy_eV_per_atom": -1.01, "structure_is_by_analogy": true}, {"formula": "Tm3Rh4Si4", "space_group": "Immm", "share_of_atoms": 0.2, "formation_energy_eV_per_atom": -1.124, "structure_is_by_analogy": true}], "energy_above_that_mixture_meV_per_atom": -101}, "notes_on_the_results": {"notes": ["The formation energy is relative to hcp Tm (with weak ferromagnetic 5d moments in r²SCAN; another order or stacking of that metal may lie slightly lower), fcc Rh and diamond Si.", "The relaxed crystal is itself among the listed phases, one from the Materials Project, and the Materials Project or the COD lists a sample in its space group.", "Formation energies here have false steps from one lanthanide to the next. The energy above the hull mostly cancels these steps. These calculations overstate the lanthanides' contraction. In our r²SCAN tests against measured cells, insulators' volumes were typically 2% too large with Pr or Nd and 1 to 2% too small with Dy to Tm, against 0.5% too large with Y, La or Lu.", "No lower state came from starting with parallel spins."]}, "run_times": {"relaxation_and_ground_state": ["The learned potential PET-OMat, first guess at the structure, which DFT may not use (5 atoms): 8 s on 4 vCPUs (AMD EPYC).", "Our DFT code, r²SCAN single point, 5 runs (5 atoms): from 5 s (400 k-points, light settings) to 8 s (128 k-points, spin-polarised) on 4 vCPUs (AMD EPYC), summing to 33 s.", "Our DFT code, r²SCAN relaxation, 2 runs (5 atoms): 9 s (512 k-points, 5 steps) and 15 s (1,125 k-points, 4 steps) on 4 vCPUs (AMD EPYC).", "Our DFT code, r²SCAN single point with band energies (5 atoms, 576 k-points, bands at 284 k-points): 13 s on 4 vCPUs (AMD EPYC).", "Together these used 5.2 vCPU-minutes."]}}